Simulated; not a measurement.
{"formula": "CaAgZn11", "space_group": "C2/m", "property": "plasma frequency and Fermi velocity", "method": {"name": "r²SCAN", "program": "The DFT code and BoltzTraP2 26.3.1", "known_error": "In our tests on 28 metals, its plasma frequencies missed the measured ones by 13% in the median and were mostly too high, most of all in the magnets Fe and FeSn, at 1.7 and 2.6 times the measured."}, "notes": ["BoltzTraP2 interpolated the bands from 6280 irreducible k-points. The sums over the Fermi surface are at 300 K, without spin–orbit coupling. The plasma frequency is Drude's, unscreened. All electrons are taken to have one mean free path λ, which isn't calculated. Correlations that make electrons heavier are left out."], "values": {"plasma_frequency_eV": 6.11, "rms_fermi_velocity_1e5_m_per_s": 8.02, "resistivity_times_mean_free_path_1e-16_ohm_m2": 11.5, "lowest_plasma_frequency_eV": 5.49, "highest_plasma_frequency_eV": 6.9, "resistivity_times_mean_free_path_along_best_axis_1e-16_ohm_m2": 10.0, "resistivity_times_mean_free_path_along_worst_axis_1e-16_ohm_m2": 12.9}, "structure": {"cell": {"a": 5.166, "b": 12.65, "c": 6.761, "beta": 112.12}, "sites": [["Ca", "2a", 0, 0, 0], ["Ag", "2c", 0, 0, 0.5], ["Zn", "2d", 0, 0.5, 0.5], ["Zn", "4e", 0.25, 0.25, 0], ["Zn", "8j", 0.1027, 0.3876, 0.2184], ["Zn", "8j", 0.1836, 0.179, 0.354]], "relaxed_in": "r²SCAN", "starting_structure": "a calculated one from the Alexandria database"}, "ground_state": {"method": "r²SCAN", "program": "dft", "energy_above_hull_meV_per_atom": 57, "magnetic_order": "none"}, "notes_on_the_results": {"notes": ["The plasma frequency is 6.90 eV at 4° from a, 5.85 at 4° from the normal to the ab plane and 5.49 along b, with a root mean square of 6.11. On their own k-mesh, these sums have 0.35 states per eV and atom at the Fermi level.", "The resistivity times λ is 10.0 × 10⁻¹⁶ Ω m² at 6° from a, 11.8 at 6° from the normal to the ab plane and 12.9 along b, with a harmonic mean of 11.5."]}, "run_times": {"this_property": ["r²SCAN single point with band energies, 13 runs (13 atoms, 240 k-points): from 16 s (bands at 125 k-points) to 53 s (bands at 1,570 k-points) on 16 vCPUs (AMD EPYC), summing to 7.3 min.", "BoltzTraP2, band interpolation and Boltzmann transport, 4 runs (13 atoms, 7 bands): from 9 s (125 irreducible k-points) to 47 s (2,215 irreducible k-points) on 4 vCPUs (AMD EPYC), summing to 87 s.", "BoltzTraP2, band interpolation and Boltzmann transport (13 atoms, 7 bands, 6,280 irreducible k-points): 1.9 min on 32 vCPUs (AMD EPYC).", "Together these used 3.1 vCPU-hours."]}}